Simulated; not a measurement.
{"film": "amorphous In–Ga–Zn oxide (In:Ga:Zn = 4:1:1)", "defect": "one added H", "method": "Plane-wave PAW DFT in VASP 6.6.1, with the potentials In_d, Ga_d_GW, Zn, O and H, at 450 eV, in a periodic amorphous cell of about 72 metal atoms, made self-consistent at the one k-point (¼, ¼, ¼). Each run begins with a rough one in PBEsol, which in a charged cell gives a BRMIX warning, as it starts from neutral atoms. Every run is a single point at a structure that r²SCAN relaxed in our DFT code, in a cell that a learned potential had quenched. A defect's structure is a minimum from a search about one site. It needn't be the lowest there, nor its charge the stable one. The cell has one defect for about 100 O, and a uniform background cancels any charge. Its O are matched to the perfect film's by the least movement, which also names any vacant site, and a distance from the defect is from the nearest of that site and its H. The O K edge is the absorption of X-rays by one O's 1s electron, in the dipole approximation, as the mean of three polarisations. The cell is made self-consistent, without spin, with a whole 1s electron or half of one taken from that O and from the cell, in the meta-GGA r²SCAN or LAK. With that density held, the empty levels are found at four special k-points. A line's energy is its level, plus the cost in total energy of the whole hole in the same functional, plus one constant for each method, which puts crystalline ZnO's highest peak at 537.6 eV, the median of seven published spectra, which span 1.1 eV. Lines are Gaussians, 1 eV wide at half height, and there are no vibrations or excitations of a second electron. Everything is for 528 to 548 eV. The edge is where the cross-section first reaches 0.25 Mb, the mean energy is weighted by it, and a peak is a maximum that stands out by 3% of the highest. An initial-state shift is the depth of r²SCAN's 1s level with no hole, less the mean in the perfect cell. For that, the levels of the half of the atoms that lie furthest from the defect are aligned with the perfect cell's. The O is the hydroxyl's, or at a vacancy the one within 4 Å whose level the vacancy changes most, up or down. It's compared with the O at the same site of the perfect film. A film's spectrum would be the mean over all its O. The initial-state shifts aren't corrected for the charged defect's periodic images or background. In, Ga and Zn count as bonded to O within 2.65, 2.35 and 2.5 Å, and to H within 2.45, 2.2 and 2.25, and H to O within 1.3.", "film's_making": "The film is modelled by 7 cubic, periodic and stoichiometric cells of 174 atoms, with no surface and no hydrogen of their own. A learned potential cooled each from a melt, at 10 K/ps from 1,900 to 700 K, at no pressure. 1 more of this film's cells was dropped for beginning to crystallise. r²SCAN relaxed the cells to zero pressure, though a cube keeps a shear stress of about 1 GPa, and aged them: it put a vacancy (neutral, and +2) or a proton at each O, or a hydride beside each metal atom, relaxed, undid that and relaxed again, and kept any form that was over 0.04 eV lower with no O–O or metal–metal bond. A wider search can still find lower ones. A sputtered or ALD film isn't made so, and its structure may differ.", "known_errors": "At three sites in r²SCAN with a whole hole, a 3×3×3 mesh in place of the four k-points changed the cross-section by 1% on average, and moved the edge and peaks by at most 0.1 eV, though a faint peak can come or go. No larger cell was tried, and no second code has repeated a spectrum.", "lab_check": "Six measured peaks of crystalline β-Ga₂O₃, In₂O₃ and Mg(OH)₂ were compared with our nearest ones. On the scale that we had fixed beforehand, from the highest peaks of ZnO and MgO, r²SCAN's with a whole hole were 1.0 eV off on average, or 30% of the peaks' spacing, which misses our bar of 15%. That matched different peaks of MgO, so after seeing the spectra we set the scale here on ZnO alone. On it the miss is 0.5 eV (15%) with a whole hole in either functional, which is no fresh test. Half a hole does as well on the oxides, but gives no separate first peak in the hydroxide. The heights weren't checked, and we found no measured spectrum of a film like these or of a defect.", "series": "O K edges: added H atoms in amorphous In–Ga–Zn oxide (In:Ga:Zn = 4:1:1)", "cell": {"name": "cell 2, site 171", "atoms_with_no_defect": "In48 Ga12 Zn12 O102", "side_Å": 13.23, "film's_density_g/cm³": 6.37}, "charge": "+1", "hydrogen_is": "a hydroxyl", "atoms_within_4_Å_of_the_defect_or_described_below,_by_their_numbers_in_this_cell,_xyz_in_Å": "H 174: 0.00 0.00 0.00; O 117: -0.72 0.16 -0.64; O 164: 1.94 0.25 -0.22; O 105: 0.21 -2.32 0.33; In 19: 0.89 1.01 -1.96; In 29: -1.30 -1.78 -1.31; In 4: -2.17 0.98 1.26; Zn 60: 2.03 -1.74 -0.41; O 146: -0.68 2.30 1.74; O 89: -1.97 -0.98 2.01; O 91: 0.08 2.91 -1.11; In 42: -0.14 -1.86 2.51; Ga 48: 2.81 1.23 1.11; O 79: 0.76 -0.12 3.52; O 155: -2.55 -0.69 -2.70; O 121: -2.75 2.59 -0.07; O 88: -3.80 0.05 0.24; O 129: 2.37 -0.14 -3.13; O 167: -2.75 -2.80 -0.29; O 94: -0.28 -2.91 -2.72", "about_this_form": ["A wider search in r²SCAN has since found a lower form at this site and charge."], "O": "atom 117", "is": "a hydroxyl's O", "neighbours_(and_how_many_O_each_metal_has)": "In at 2.13 Å (5 O), In at 2.25 Å (6 O), In at 2.53 Å (6 O); H at 0.978 Å", "from_the_defect_Å": 0.98, "in_the_perfect_film": "In at 2.05 Å (5 O), In at 2.11 Å (6 O), In at 2.22 Å (6 O)", "moved_from_there_Å": 0.17, "initial-state_shift_in_r²SCAN_eV": 1.16, "of_which_the_change_from_the_perfect_film_eV": 1.63, "absorption_in_the_perfect_film": {"cross-section_in_Mb_at_every_0.5_eV_from_528_eV": {"r²SCAN, whole hole": "0.00 0.00 0.00 0.02 0.07 0.17 0.31 0.44 0.61 0.82 0.90 0.84 0.69 0.55 0.51 0.51 0.49 0.50 0.58 0.64 0.66 0.69 0.75 0.73 0.64 0.56 0.49 0.42 0.40 0.39 0.37 0.38 0.36 0.32 0.32 0.31 0.31 0.33 0.34 0.34 0.31", "r²SCAN, half a hole": "0.00 0.00 0.01 0.04 0.10 0.20 0.35 0.50 0.68 0.82 0.91 0.94 0.83 0.71 0.66 0.60 0.57 0.60 0.67 0.70 0.72 0.81 0.91 0.90 0.83 0.73 0.60 0.54 0.50 0.47 0.47 0.45 0.40 0.39 0.36 0.35 0.37 0.38 0.38 0.35 0.34", "LAK, whole hole": "0.00 0.00 0.00 0.02 0.09 0.19 0.31 0.42 0.60 0.81 0.89 0.82 0.68 0.55 0.51 0.50 0.48 0.50 0.56 0.63 0.65 0.67 0.73 0.69 0.60 0.53 0.48 0.42 0.41 0.38 0.37 0.37 0.35 0.32 0.31 0.30 0.30 0.32 0.34 0.33 0.30"}, "peaks_in_eV_(and_Mb)": {"r²SCAN, whole hole": "533.0 (0.90), 539.1 (0.76), 547.1 (0.34)", "r²SCAN, half a hole": "533.4 (0.94), 539.2 (0.92), 546.6 (0.39)", "LAK, whole hole": "533.0 (0.89), 539.1 (0.73), 547.1 (0.34)"}, "edge_eV": {"r²SCAN, whole hole": 530.79, "r²SCAN, half a hole": 530.66, "LAK, whole hole": 530.75}, "mean_energy_eV": {"r²SCAN, whole hole": 538.19, "r²SCAN, half a hole": 538.26, "LAK, whole hole": 538.17}}, "absorption_with_the_defect": {"cross-section_in_Mb_at_every_0.5_eV_from_528_eV": {"r²SCAN, whole hole": "0.00 0.00 0.00 0.00 0.00 0.00 0.00 0.01 0.04 0.12 0.22 0.38 0.64 1.00 1.17 1.12 1.02 0.86 0.72 0.72 0.92 1.04 0.89 0.69 0.62 0.60 0.58 0.61 0.61 0.54 0.47 0.43 0.41 0.38 0.37 0.40 0.41 0.37 0.34 0.34 0.33", "r²SCAN, half a hole": "0.00 0.00 0.00 0.00 0.00 0.00 0.00 0.02 0.06 0.13 0.25 0.40 0.60 0.80 0.89 0.94 0.90 0.80 0.68 0.63 0.76 1.04 1.17 1.05 0.93 0.85 0.83 0.82 0.78 0.72 0.64 0.57 0.51 0.48 0.49 0.51 0.47 0.43 0.41 0.39 0.39", "LAK, whole hole": "0.00 0.00 0.00 0.00 0.00 0.00 0.00 0.01 0.04 0.11 0.20 0.35 0.61 1.03 1.25 1.14 1.01 0.86 0.72 0.71 0.88 0.98 0.85 0.66 0.59 0.59 0.57 0.59 0.59 0.53 0.47 0.43 0.41 0.38 0.36 0.39 0.39 0.37 0.34 0.33 0.32"}, "peaks_in_eV_(and_Mb)": {"r²SCAN, whole hole": "535.0 (1.17), 538.4 (1.04), 541.7 (0.62), 545.8 (0.41)", "r²SCAN, half a hole": "535.5 (0.94), 538.9 (1.17), 545.4 (0.51)", "LAK, whole hole": "535.0 (1.25), 538.4 (0.98)"}, "edge_eV": {"r²SCAN, whole hole": 533.1, "r²SCAN, half a hole": 532.99, "LAK, whole hole": 533.19}, "mean_energy_eV": {"r²SCAN, whole hole": 539.2, "r²SCAN, half a hole": 539.76, "LAK, whole hole": 539.19}}, "change_from_the_perfect_film_eV": {"edge": {"r²SCAN, whole hole": 2.31, "r²SCAN, half a hole": 2.33, "LAK, whole hole": 2.44}, "mean energy": {"r²SCAN, whole hole": 1.01, "r²SCAN, half a hole": 1.5, "LAK, whole hole": 1.02}}, "run_times": ["r²SCAN ground state, with core levels and field gradients, in VASP, 2 runs (174 to 175 atoms): 602 to 924 s each on 16 vCPUs (AMD EPYC, Intel Xeon).", "r²SCAN single point with a core hole, and its absorption at that density, in VASP, 2 runs (174 to 175 atoms): 2,594 to 2,606 s each on 16 vCPUs (AMD EPYC).", "r²SCAN single point with half a core hole, and its absorption at that density, in VASP, 2 runs (174 to 175 atoms): 2,453 to 2,927 s each on 16 vCPUs (AMD EPYC, Intel Xeon).", "LAK single point with a core hole, and its absorption at that density, in VASP, 2 runs (174 to 175 atoms): 2,290 to 2,979 s each on 16 vCPUs (AMD EPYC, Intel Xeon).", "LAK ground state, with core levels and field gradients, in VASP, 2 runs (174 to 175 atoms): 892 to 1,114 s each on 16 vCPUs (Intel Xeon)."]}